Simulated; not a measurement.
{"formula": "Mg2CdSe3", "space_group": "Cc", "property": "spin–orbit splittings at the band edges", "method": {"name": "r²SCAN with spin–orbit coupling", "program": "dft", "known_error": "In our tests on 11 semiconductors with no atom heavier than tellurium, r²SCAN's split-off energies were typically 5% under the measured ones (in Carrier and Wei, arXiv:cond-mat/0403409), while its gaps are usually too narrow, and its spin splittings have had only one test against measurement (Sakano et al., arXiv:1205.3005)."}, "notes": ["The bands, and so the gap, were made self-consistent with spin–orbit coupling, with no atom moved.", "The remaining notes are on the crystal's structure and ground state.", "The gap in r²SCAN+rVV10 is typically 20 to 30% too narrow, by our tests."], "structure": {"cell": {"a": 7.326, "b": 12.69, "c": 7.331, "beta": 109.49}, "sites": [["Mg", "4a", 0, 0.0829, 0], ["Mg", "4a", 0.002, 0.2487, 0.5], ["Cd", "4a", 0.0019, 0.4151, 0.001], ["Se", "4a", 0.3708, 0.0875, 0.1184], ["Se", "4a", 0.3732, 0.2551, 0.6288], ["Se", "4a", 0.3851, 0.4168, 0.1291]], "relaxed_in": "r²SCAN+rVV10", "starting_structure": "a calculated one from the Alexandria database"}, "values": {"r²SCAN_gap_without_the_coupling_eV": 2.51, "r²SCAN_gap_with_the_coupling_eV": 2.4, "valence_top_at": "Γ", "conduction_bottom_at": "Γ", "valence_split_off_energy_eV": 0.36, "valence_spin_splitting_meV": 0, "valence_spin_splitting_coefficient_α_eV_Å": "under 0.05", "conduction_spin_splitting_meV": 0, "conduction_spin_splitting_coefficient_α_eV_Å": "under 0.05"}, "ground_state": {"method": "r²SCAN+rVV10", "program": "dft", "energy_above_hull_meV_per_atom": 17, "magnetic_order": "none"}, "notes_on_the_results": {"notes": ["Without the coupling, the valence edge at Γ has three levels within 26 meV. With it, the second pair of levels there lies 14 meV lower than the first, and the third 372 meV lower. That fits one threefold level which the crystal field has split, with a split-off energy of 365 meV, though the levels' orbitals weren't examined.", "Without the coupling, the conduction edge isn't a threefold level that lies clear of the other bands, so it gets no split-off energy.", "Spins at the valence edge: the band's two branches lie within 1 meV of each other. Near Γ they have no splitting that is linear in k, or one with a coefficient under 0.05 eV Å.", "Spins at the conduction edge: the band's two branches lie within 1 meV of each other. Near Γ they have no splitting that is linear in k, or one with a coefficient under 0.05 eV Å."]}, "run_times": {"this_property": ["r²SCAN single point, 2 runs (12 atoms): 21 s (36 k-points) and 48 s (5×5×5 k-mesh) on 4 vCPUs (Intel Xeon).", "r²SCAN single point with band energies (12 atoms, 36 k-points, bands at 78 k-points): 11 s on 16 vCPUs (AMD EPYC).", "r²SCAN single point with band energies (12 atoms, 36 k-points, bands at 13 k-points): 30 s on 4 vCPUs (Intel Xeon).", "r²SCAN+SOC single point with band energies (12 atoms, 36 k-points, with a search for the band edges): 3.1 min on 16 vCPUs (AMD EPYC).", "Together these used 59 vCPU-minutes."]}}